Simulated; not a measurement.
{"formula": "Cd4Te3S", "space_group": "Pmn2_1", "property": "point defect", "of": {"defect": "S on Cd's site", "site": ["Cd", "2a", 0, 0.8262, 0.4629]}, "method": {"name": "DD-RSH-CAM supercell at one k-point, with the atoms held where r²SCAN+rVV10 left them after a search in PBEsol, and corrected for its size", "program": "VASP 6.6.1, with our DFT code for the band gap and the permittivities, and pydefect 0.10.1 for the correction"}, "notes": ["Charges from +4 to −2 were calculated, in a supercell of 48 atoms whose images lie 10.7 Å apart. There, at one mean-value k-point, away from Γ, VASP relaxed 31 defect structures with PBEsol, and then, with r²SCAN+rVV10, the best at each charge that the defect held. A relaxation stops, often at its first step in the second functional, once it is predicted to gain under 4 meV more in the first or 8 meV in the second, and that gain is counted. One that runs out of steps may have up to 50 meV left. The size correction (after Kumagai and Oba) uses a static permittivity of 9.9 to 10.5 by axis. Of three sites it is on the one that is lowest at a charge of +4, by 0.06 and 0.18 eV in PBEsol. Its other charges were started only there, and on another site its levels may differ.", "The remaining notes are on the crystal's structure and ground state.", "The gap in r²SCAN+rVV10 is typically 20 to 30% too narrow, by our tests.", "With spin–orbit coupling a gap in r²SCAN+rVV10 is usually too narrow, so it needn't be nearer the real one than the gap without."], "caution": "Some of these results are doubtful; see the notes after them.", "structure": {"cell": {"a": 8.967, "b": 7.758, "c": 7.35}, "sites": [["Cd", "2a", 0, 0.1373, 0], ["Cd", "2a", 0, 0.8262, 0.4629], ["Cd", "4b", 0.2339, 0.6756, 0.0019], ["Te", "2a", 0, 0.1593, 0.6167], ["Te", "4b", 0.248, 0.3298, 0.1184], ["S", "2a", 0, 0.8284, 0.1166]], "relaxed_in": "r²SCAN+rVV10", "starting_structure": "a calculated one from the Alexandria database"}, "values": {"host_band_gap_eV": 2.05, "stable_charges": [2, 1, 0, -2], "transition_levels": [{"charges": "+2/+1", "above_valence_band_eV": 0.02, "below_conduction_band_eV": 2.03}, {"charges": "+1/0", "above_valence_band_eV": 0.48, "below_conduction_band_eV": 1.57}, {"charges": "0/-2", "above_valence_band_eV": 1.4, "below_conduction_band_eV": 0.65}]}, "ground_state": {"method": "r²SCAN+rVV10", "program": "our DFT code", "energy_above_hull_meV_per_atom": 14, "magnetic_order": "none"}, "notes_on_the_results": {"notes": ["VASP then ran DD-RSH-CAM on five of the defect's structures and on the perfect cell, with the atoms held. Those are the states that were stable in r²SCAN or might become so, and the hybrid hasn't tested any other charge. The valence-band top is the perfect cell's highest level, moved by r²SCAN's step from its k-point to the true top, and the gap of 2.1 eV is DD-RSH-CAM's by our DFT code. These values leave out spin–orbit coupling, which narrows the ground state's gap by 0.19 eV. DD-RSH-CAM's share of exact exchange falls from 100% at short range to 14% at long range, which is the inverse of the crystal's electronic permittivity, and is half way between at 0.4 Å.", "As the Fermi level rises through the gap, the defect's charge goes from +2 to +1, then 0, then −2. (+2/+1) lies 0.02 eV above the valence-band top and 2.03 eV below the conduction-band bottom. (+1/0) lies 0.48 eV above the valence-band top and 1.57 eV below the conduction-band bottom. (0/−2) lies 1.40 eV above the valence-band top and 0.65 eV below the conduction-band bottom. It takes more than one electron at once (negative U), and there the charge −1 lies 0.11 eV higher.", "Counting from the valence-band top, the study from r²SCAN+rVV10's energies, in HSE06's gap of 1.6 eV, has (+1/0) at 0.28 eV; (0/−2) at 1.11 eV. That puts (+1/0) 1.36 eV and (0/−2) 0.53 eV below HSE06's conduction-band bottom.", "At a charge of +2, it has 3 Te at 2.53 to 2.63 Å and 1 S at 2.90 Å, where Cd had 1 S at 2.54 Å and 3 Te at 2.81 Å, and lies 0.3 Å off the site. At a charge of +1, with one unpaired electron and 83% of the atoms' spin on three Te and one S, it has 3 Te at 2.54 to 2.64 Å, where Cd had 1 S at 2.54 Å and 3 Te at 2.81 Å (of which 1 S is now 3.20 Å away), and lies 0.6 Å off the site. At a charge of 0, it has 3 Te at 2.60 to 2.66 Å, where Cd had 1 S at 2.54 Å and 3 Te at 2.81 Å (of which 1 S is now 3.48 Å away), and lies 1.0 Å off the site. At a charge of −2, it has 1 Te at 2.39 Å and 2 Cd at 2.54 to 2.79 Å, where Cd had 1 S at 2.54 Å and 3 Te at 2.81 Å (of which 2 Te are now 3.51 to 4.21 Å away and 1 S is now 3.45 Å away), and lies 2.2 Å off the site, and one Te atom has moved 1.0 Å away from the defect's site.", "That near the valence-band top, and at so high a charge, (+2/+1) may not lie in the gap at all, given the error of the correction for the cell's size.", "At a charge of −2 it has moved so far that it is really an interstitial beside a vacancy. Only the nearest neighbours are listed, so longer bonds may be left out.", "The remaining notes are on the crystal's structure and ground state.", "The ground state's band edges weren't searched for again with spin–orbit coupling, so its gap with that may be too wide."], "on_the_method": {"known_error": "This sort of defect wasn't checked systematically, but donors' levels deeper than 0.1 eV were 0.4 eV from measured ones on average, and anion vacancies' 0.2 eV."}}, "run_times": {"this_property": ["Our DFT code, r²SCAN DFPT permittivity and Born charges with their ground state (16 atoms, 54 k-points, 250-point k-mesh for the density and further k-points of its own for the field's response): 5.6 min on 16 vCPUs (AMD EPYC).", "Our DFT code, RPA@r²SCAN dielectric matrix at one q-point with its ground state (16 atoms, 2 k-points, 2,133 empty bands, 100 eV screening cutoff): 87 s on 16 vCPUs (AMD EPYC).", "Our DFT code, DD-RSH-CAM single point (16 atoms, 36 k-points): 2.6 min on 32 vCPUs (AMD EPYC).", "Our DFT code, r²SCAN single point, 2 runs (16 atoms): 22 s (3×3×3 k-mesh) and 55 s (96 k-points) on 4 vCPUs (AMD EPYC).", "Our DFT code, r²SCAN single point with band energies (16 atoms, 3×3×3 k-mesh, bands at 57 k-points): 32 s on 16 vCPUs (AMD EPYC).", "Our DFT code, r²SCAN single point with band energies (16 atoms, 3×3×3 k-mesh, bands at 4 k-points): 27 s on 4 vCPUs (AMD EPYC).", "Our DFT code, HSE06 single point (16 atoms, 36 k-points): 2.6 min on 32 vCPUs (AMD EPYC).", "Our DFT code, r²SCAN single point with band energies (16 atoms, 54 k-points, bands at 4 k-points): 31 s on 4 vCPUs (AMD EPYC).", "Our DFT code, r²SCAN DFPT Γ-point phonons, permittivity and Born charges with their ground state (16 atoms, 54 k-points, 250-point k-mesh for the density and further k-points of its own for the field's response): 7.2 min on 16 vCPUs (AMD EPYC).", "pydefect, finite-size charge corrections, 33 runs: 2 to 3 s each on 4 vCPUs, summing to 69 s.", "Its runs, timed or not, include those on the perfect crystal, and the semilocal search for the defect's structures."]}}